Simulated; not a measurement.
{"reaction": "[TiEt4]2 → 2 TiEt4", "what": "Splitting the dimer of tetraethyltitanium, in the gas", "ligands": {"Et": "ethyl"}, "about": "Each species is calculated as one uncharged molecule in vacuum, in its lowest form found, whatever its form in a real solid, liquid or vapour. Molecules are chosen to fill series, and some have never been made.", "series": ["Splitting the dimer of MEt4, in the gas", "Splitting the dimer of TiZ4, in the gas"], "method": {"program": "The DFT code, in Gaussian basis sets, with all electrons and scalar relativity (X2C).", "structures": "Shapes, conformers and spins were searched with the learned potential OrbMol-v2. The lowest few of each spin were then relaxed in PBE0-D3(BJ), which also gave the harmonic vibrations. That used x2c-TZVPPall on C and H, and the energies' basis on other atoms.", "energies": "Single points on those structures, each with a search for lower electronic states, in x2c-TZVPPall (quadruple zeta from K on) with added diffuse functions, and with no counterpoise correction. Open shells are unrestricted, and so is a singlet where that lowers it. Each species has the spin that is lowest in ωB97M-V, which is the main method. ωB97M(2) is a double hybrid.", "thermal_terms": "An ideal gas at 1 bar, of rigid rotors with PBE0-D3(BJ)'s unscaled harmonic vibrations. The entropy of modes under about 100 cm⁻¹ is damped by Grimme's formula. Only one conformer counts, so entropies and free energies of floppy molecules are rough. All the methods share these terms, and the spin–orbit shift.", "charges_and_bond_orders": "Intrinsic charges and spin populations come from the DFT code's own form of intrinsic atomic orbitals, and bond orders are Wiberg–Mayer indices in similar orbitals.", "spin_orbit_coupling": "Only degenerate radicals' first-order lowering is counted, from their PBE0 orbitals, or for a free atom from the DFT code's built-in PBE atom."}, "check_against_measurements": "This reaction counts as unchecked, as the check had too few cases like it. On 20 measured enthalpies of splitting dimers (halides of Li, Na, K, Al, Ga, In, Sn and Fe, and Al2Me6), ωB97M-V is off by a mean of 5 kJ/mol (3.1%), and passes the marks that were set beforehand.", "check_of_the_search": "Of 139 random reactions that were searched again, with 2.5 times the effort and other random starts, 0 of 263 species and 2 of 32 saddles came out over 4 kJ/mol lower. The largest fall in a barrier was 41 kJ/mol (13%). The reaction enthalpies moved by a mean of 0.1 kJ/mol (0.04%). That leaves out 1 whose repeat hadn't ended.", "products_less_reactants": {"enthalpy_at_298_K_kJ_per_mol": {"ωB97M-V": 20.8, "PBE0-D3(BJ)": 24.4, "r²SCAN-D4": 18.5, "ωB97M(2)": 19.2}, "agreement": "The 4 values agree on its sign. They span 6 kJ/mol, or 28% of ωB97M-V's.", "its_parts_kJ_per_mol": {"ωB97M-V electronic energy": 26.0, "spin–orbit shift": 0.0, "PBE0-D3(BJ) zero-point energy": -2.3, "heating to 298 K": -3.0}, "PBE0-D3(BJ)_entropy_at_298_K_J_per_mol_K": 202, "ωB97M-V_Gibbs_energy_at_1_bar_kJ_per_mol": {"298 K": -39, "500 K": -85, "700 K": -130}, "D3(BJ)_dispersion's_part_of_PBE0's_value_kJ_per_mol": 30.6}, "ceilings_on_the_rate": {"method": "A rough ceiling, as no path was searched: the equilibrium constant, times the rate at which the two products would rejoin if every collision of hard spheres 5 Å across did so, and at most kT/h. A barrier to rejoining, a change of spin or the need to line up makes the real rate lower, perhaps by powers of ten. It's the forward rate alone, in the high-pressure limit, so a small molecule at a reactor's pressure can be far slower, and a surface far faster. The rates aren't checked against measurements, and an error of 10 kJ/mol changes one 8-fold at 300 °C. The methods share their entropies, whose error can be tenfold too, and isn't in the spread.", "200 °C": "In every method it's at the cap that kT/h sets, 10^13.0 per s, so the energies don't limit it.", "300 °C": "In every method it's at the cap that kT/h sets, 10^13.1 per s, so the energies don't limit it.", "400 °C": "In every method it's at the cap that kT/h sets, 10^13.1 per s, so the energies don't limit it."}, "species": [{"species": "[TiEt4]2", "name": "tetraethyltitanium dimer", "formula": "C16H40Ti2", "spin": "singlet", "starts_relaxed": {"by the learned potential": 128, "by DFT, until clearly higher": 4}, "in_PBE0-D3(BJ)": {"bonds_to_the_centre": [{"ligand": "Et", "count": 8, "distances_Å": {"Ti–C": 2.073}, "bond_order": 0.85, "relaxed_force_constant_N_per_m": 186, "ligand's_intrinsic_charge_e": -0.35}], "angles_degrees": {"C–Ti–C": [109, 110]}, "distance_between_the_centres_Å": 4.934, "bond_order_between_the_centres": 0.0, "centre's_charge_e": {"intrinsic": 1.4, "Bader": 1.92}, "dipole_moment_D": 0.07, "highest_filled_level_eV": -6.84, "orbital_gap_eV": 5.66, "zero_point_energy_kJ_per_mol": 1329.8, "entropy_at_298_K_J_per_mol_K": 901, "strongest_harmonic_infrared_bands_[cm⁻¹,km/mol]": [[531, 138], [547, 417], [3021, 318], [3078, 189], [3100, 265]], "atoms_Å": "Ti 0.000 0.000 0.000; C -1.539 1.593 2.063; C -1.395 0.176 1.523; H -0.589 1.979 2.444; H -2.258 1.655 2.887; H -1.882 2.287 1.292; H -2.349 -0.200 1.133; H -1.082 -0.522 2.311; C 2.972 -0.716 0.101; C 1.910 0.133 0.789; H 2.746 -1.783 0.175; H 3.968 -0.569 0.529; H 3.048 -0.480 -0.964; H 1.829 -0.114 1.856; H 2.164 1.201 0.735; C 0.513 1.335 -2.658; C -0.267 1.537 -1.366; H 0.372 2.159 -3.365; H 1.589 1.259 -2.473; H 0.211 0.421 -3.175; H -1.345 1.607 -1.558; H 0.024 2.468 -0.863; C -0.360 -2.990 0.022; C -0.243 -1.825 -0.953; H -1.252 -2.903 0.648; H -0.423 -3.957 -0.487; H 0.501 -3.044 0.695; H -1.120 -1.765 -1.609; H 0.632 -1.938 -1.607; Ti -4.533 -0.296 -1.925; C -3.175 1.311 -4.078; C -3.134 -0.071 -3.439; H -2.913 2.094 -3.362; H -2.481 1.405 -4.919; H -4.171 1.550 -4.464; H -3.363 -0.857 -4.172; H -2.139 -0.295 -3.037; C -6.504 -0.966 -4.165; C -6.433 -0.443 -2.736; H -6.039 -1.952 -4.257; H -7.534 -1.068 -4.523; H -5.988 -0.303 -4.864; H -6.981 -1.103 -2.047; H -6.895 0.550 -2.649; C -3.887 -3.241 -1.750; C -4.125 -2.028 -0.861; H -3.684 -4.150 -1.173; H -3.034 -3.094 -2.417; H -4.755 -3.456 -2.381; H -4.967 -2.192 -0.176; H -3.248 -1.815 -0.236; C -5.171 1.126 0.670; C -4.444 1.337 -0.652; H -6.227 0.889 0.517; H -5.136 2.012 1.312; H -4.736 0.303 1.243; H -4.865 2.185 -1.209; H -3.382 1.566 -0.491"}}, {"species": "TiEt4", "name": "tetraethyltitanium", "formula": "C8H20Ti", "spin": "singlet", "starts_relaxed": {"by the learned potential": 44, "by DFT, until clearly higher": 3}, "in_PBE0-D3(BJ)": {"bonds_to_the_centre": [{"ligand": "Et", "count": 4, "distances_Å": {"Ti–C": 2.074}, "bond_order": 0.85, "relaxed_force_constant_N_per_m": 188, "ligand's_intrinsic_charge_e": -0.35}], "angles_degrees": {"C–Ti–C": [108, 109, 110, 111]}, "centre's_charge_e": {"intrinsic": 1.41, "Bader": 1.92}, "dipole_moment_D": 0.06, "highest_filled_level_eV": -6.84, "orbital_gap_eV": 5.69, "zero_point_energy_kJ_per_mol": 663.8, "entropy_at_298_K_J_per_mol_K": 551, "strongest_harmonic_infrared_bands_[cm⁻¹,km/mol]": [[528, 105], [546, 100], [3021, 166], [3077, 104], [3100, 116]], "atoms_Å": "Ti 0.000 0.000 0.000; C -2.695 0.657 1.083; C -1.793 1.038 -0.086; H -2.999 -0.392 1.031; H -2.194 0.798 2.046; H -3.613 1.253 1.118; H -1.538 2.105 -0.060; H -2.282 0.848 -1.049; C 0.884 2.092 2.019; C 1.055 0.619 1.672; H 1.508 2.400 2.864; H 1.153 2.738 1.178; H -0.150 2.327 2.284; H 0.756 -0.029 2.507; H 2.107 0.383 1.454; C 1.745 1.785 -1.702; C 1.115 0.398 -1.700; H 2.475 1.896 -0.896; H 2.267 2.009 -2.638; H 0.996 2.570 -1.566; H 0.414 0.280 -2.539; H 1.871 -0.389 -1.809; C -1.246 -2.466 -1.129; C -0.425 -2.028 0.079; H -1.478 -3.535 -1.115; H -2.202 -1.936 -1.182; H -0.719 -2.270 -2.067; H 0.526 -2.573 0.134; H -0.959 -2.224 1.018"}}], "notes_on_the_results": {"remarks": ["The lowest dimer found is a loose pair, with no bonded bridge."]}, "run_times": ["search over shapes, conformers and spins, with the learned potential OrbMol-v2, 2 runs (29 to 58 atoms): 400 to 3,462 s each on 4 vCPUs (AMD EPYC).", "PBE0-D3(BJ) relaxations and vibrations, in the DFT code (58 atoms): 1,340 s on 32 vCPUs (AMD EPYC).", "single points in four functionals, with PBE0's charges and bond orders, in the DFT code (58 atoms): 380 s on 32 vCPUs (AMD EPYC).", "PBE0-D3(BJ) relaxations and vibrations, in the DFT code (29 atoms): 149 s on 16 vCPUs (AMD EPYC).", "single points in four functionals, with PBE0's charges and bond orders, in the DFT code (29 atoms): 77 s on 16 vCPUs (AMD EPYC)."]}